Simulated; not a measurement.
{"formula": "CdInF5", "space_group": "C2/c", "property": "orbital make-up of the electronic states", "method": {"name": "r²SCAN, with Löwdin's projections of the states", "program": "our DFT code", "known_error": "In our tests on 61 crystals, our DFT code and VASP agreed within 0.05 eV on a centre and 1 point on a share nine times in ten, but another choice of orbitals often changes a share by 10 to 60% of itself, and typically moves a centre by 0.1 eV, or by 0.3 for an early metal's d and 0.7 for a metal's p."}, "notes": ["Our DFT code projects the states on free atoms' orbitals, made orthogonal by Löwdin's method, and our own script averages over energy, so counts and shares are approximate.", "A shell's centre is the mean energy of the middle 80% of its filled states, over all its element's atoms, and its marks are the means around their 10% and 90% points. Its count includes its share of the bonds, so a formally empty shell has one too.", "What a shell has below the lowest energy that is counted, as in the 2s bands of N, O and F, is left out, so its count can be short.", "In our tests against measurement (in arXiv:1505.05245 and arXiv:2007.11150), r²SCAN put the d states of Zn and Cd 1.6 to 3.2 eV too high.", "Energies are from the valence-band top, and states are counted down to −12 eV, or −17 for Cd 4d and In 5s. A shell may have gaps between its marks, so its centre is a mean and needn't be a level. Weight in a distant band can pull a mark far out, and the centre too.", "The shares of the highest filled and the lowest empty state are means over any states that are degenerate with them. Those within 0.3 eV can differ, since a flatter band nearby can outweigh that state.", "These states are calculated without spin–orbit coupling, which would split In 5p.", "The remaining notes are on the crystal's structure and ground state.", "The gap of a halide in r²SCAN is typically 25 to 35% too narrow, by our tests."], "caution": "Some of these results are doubtful; see the notes after them.", "values": {"filled_shells": {"Cd 4d": {"electrons_per_atom": 9.9, "centre_eV": -4.58, "lower_mark_eV": -5.3, "upper_mark_eV": -2.2}, "In 5s": {"electrons_per_atom": 0.4, "centre_eV": -4.58, "lower_mark_eV": -5.7, "upper_mark_eV": -2.2}, "In 5p": {"electrons_per_atom": 0.5, "centre_eV": -2.65, "lower_mark_eV": -4.8, "upper_mark_eV": -1.2}, "F 2p": {"electrons_per_atom": 5.7, "centre_eV": -1.67, "lower_mark_eV": -4.2, "upper_mark_eV": -0.6}}, "shares_within_0.3_eV_of_the_valence_band_top_percent": {"F 2p": 79, "Cd 4d": 16, "the rest": 4}, "shares_within_0.3_eV_of_the_conduction_band_bottom_percent": {"In 5s": 37, "F 2p": 3, "In 5p": 2, "the rest": 58}, "shares_of_the_highest_filled_state_percent": {"F 2p": 78, "Cd 4d": 17, "the rest": 5}, "shares_of_the_lowest_empty_state_percent": {"In 5s": 37, "F 2p": 1, "the rest": 61}}, "structure": {"cell": {"a": 9.194, "b": 6.66, "c": 7.942, "beta": 115.26}, "sites": [["Cd", "4e", 0, 0.463, 0.25], ["In", "4a", 0, 0, 0], ["F", "4e", 0, 0.1045, 0.25], ["F", "8f", 0.0231, 0.3055, 0.9687], ["F", "8f", 0.2426, 0.0422, 0.632]], "relaxed_in": "r²SCAN", "starting_structure": "a calculated one from the Alexandria database"}, "ground_state": {"method": "r²SCAN", "program": "our DFT code", "energy_above_hull_meV_per_atom": 48, "magnetic_order": "none"}, "notes_on_the_results": {"notes": ["The rest of the states lies in shells that aren't named, such as most elements' outer s, or in no orbital, as between the atoms. At the conduction-band bottom it is so large that the named shells are a poor description. Most metals' empty p shells aren't projected on, so their neighbours' counts and shares take in part of that weight."]}, "run_times": {"this_property": ["Our DFT code, r²SCAN single point with density of states (14 atoms, 100 k-points, 968-point k-mesh for the density of states): 45 s on 16 vCPUs (Intel Xeon)."]}}